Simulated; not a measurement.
{"formula": "SrAu6In4", "space_group": "P-6", "property": "Bader charges", "method": {"name": "r²SCAN, with Bader's analysis of the density", "program": "our DFT code", "known_error": "In our tests on over 100 crystals, our DFT code's and VASP's mean charges of an element differed by 0.01 e in the median, and by about 0.3 e at most, in perchlorates, where our DFT code's match a calculation with all the electrons."}, "notes": ["Sites are numbered by element in the order of the structure's list, and are given only where an element's atoms differ by 0.05 e or more.", "A Bader charge is not an oxidation state: in a salt it's usually smaller, and in an alloy it also counts how the atoms share the space.", "Our own script averages the atoms' charges, and gives any maximum of the density on a bond between two like atoms of a non-metal or metalloid to those atoms.", "Electrons between the atoms, as in an electride, count as an atom's unless the density has a maximum there.", "The values leave out spin–orbit coupling."], "values": {"mean_charges_e": {"Sr": 1.48, "Au": -0.68, "In": 0.66}, "charges_of_unlike_sites_e": {"Au1": -0.63, "Au2": -0.73, "In1": 0.77, "In2": 0.62}, "mean_basin_volumes_Å3": {"Sr": 19.9, "Au": 24.3, "In": 19.3}}, "structure": {"cell": {"a": 7.885, "c": 4.509}, "sites": [["Sr", "1a", 0, 0, 0], ["Au", "3j", 0.4711, 0.1013, 0], ["Au", "3k", 0.1292, 0.3914, 0.5], ["In", "1c", "1/3", "2/3", 0], ["In", "3k", 0.404, 0.2871, 0.5]], "relaxed_in": "r²SCAN", "starting_structure": "a calculated one from the Alexandria database"}, "ground_state": {"method": "r²SCAN", "program": "our DFT code", "energy_above_hull_meV_per_atom": 34, "magnetic_order": "none"}, "run_times": {"this_property": ["Our DFT code, r²SCAN single point with Bader charges (11 atoms, 539 k-points): 55 s on 4 vCPUs (AMD EPYC)."]}}